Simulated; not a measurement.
{"material": "amorphous Al₆₂Mg₂₃Na₁₅ oxide", "family": "silicate glasses and oxynitrides", "design": {"base": "Al", "second": "Na", "second_percent": 15, "third": "Mg", "third_percent": 23, "fourth": null, "fourth_percent": 0, "nitrogen": 0}, "nominal_atomic_percent": {"Al": 27.74, "Mg": 10.29, "Na": 6.71, "O": 55.26}, "method": "One cell of this glass, which learned potentials quenched from the melt and DFT then relaxed. One cell's values scatter about the glass's. Springs kept the hot anions from pairing. So fast a quench leaves more disorder than a real glass has, and the composition may really crystallise or unmix. VASP then calculated the cells in r²SCAN+rVV10 at one k-point, without spin. A cell counts as relaxed if no force is over 0.15 eV/Å. A learned potential proposes how the ions follow a strain or a field, and directions in which it slides are pinned. That can leave one cell's modulus a fifth too high. The moduli are Voigt's averages, an upper bound. Neighbours are counted within 1.32 times the cation's usual distance to its three nearest anions, and their means are over the cations. The mean bond length averages each kind of bond's median. The formation energy is from the elements' crystals and molecules, whose runs had their own cutoff and k-meshes, with no correction. The electrons' responses are plain r²SCAN's. The spectrum is of independent electrons on a finer mesh, with the empty bands raised by HSE06's shift. Tauc's line is fitted where α is 30,000 to 200,000 per cm, and no gap is given where it ends well below the cells' lowest transitions. The index is at 633 nm, from ε∞ in a finite field, with that spectrum's dispersion.", "check_against_measurements": {"summary": "Against measurements on dense films and bulk glasses of oxides and oxynitrides, this method's mean error, and its root-mean-square error in a change, were: density 1% low and 5% (45 cases); Young's modulus 18% low and 21% (29 cases); index 1% high and 3% (34 cases); dielectric constant κ 3% low and 37% (76 cases); Tauc gap 13% low and 23% (31 cases, and 1 with no value). Over amorphous materials of all sorts, they were 1% high and 2% for 50 bond lengths, and 1% high and 13% for 53 coordination numbers. No formation energy or thermal conductivity was compared.", "properties": {"density": {"bar": "met", "least_change_taken_as_resolved": "12%"}, "Young's modulus": {"bar": "missed, with an error in a change of 21% (23% among films), against a bar of 11% and 64% for predicting no change", "least_change_taken_as_resolved": "26%"}, "refractive index": {"bar": "missed, with an error in a change of 4.1% among films, against a bar of 3.5% and 19% for predicting no change", "least_change_taken_as_resolved": "7%"}, "dielectric constant κ": {"bar": "missed, with an error in a change of 37% (45% among films), against a bar of 15% and 90% for predicting no change", "least_change_taken_as_resolved": "45%"}, "Tauc gap": {"bar": "missed, with an error in a change of 23%, against a bar of 9% and 39% for predicting no change", "least_change_taken_as_resolved": "26%"}, "mean bond length": {"bar": "missed, with an error in a change of 2.7% among films, against a bar of 2% and 22% for predicting no change", "least_change_taken_as_resolved": "4%"}, "mean coordination number": {"bar": "missed, with an error in a change of 13% (15% among films), against a bar of 10% and 69% for predicting no change", "least_change_taken_as_resolved": "17%"}}}, "atoms_in_the_cell": {"Al": 28, "Mg": 11, "Na": 6, "O": 56}, "density_g_per_cm3": 2.818, "youngs_modulus_gpa": 112.763, "mean_coordination": 4.822, "mean_bond_length_angstrom": 1.991, "formation_energy_ev_per_atom": -3.036, "bulk_modulus_gpa": 80.471, "shear_modulus_gpa": 44.519, "failures": [], "structure_from_the_learned_potential": {"cubic_cell_side_angstrom": 10.668, "positions_angstrom": {"Al": [[3.52, 2.003, 2.327], [7.426, 5.912, 4.853], [0.361, 2.362, 6.125], [2.715, 0.783, 5.556], [3.188, 8.62, 9.08], [6.061, 3.19, 1.213], [10.343, 10.468, 5.179], [9.201, 1.765, 7.791], [5.108, 4.077, 5.686], [9.776, 7.801, 5.722], [3.578, 5.599, 8.375], [2.967, 4.465, 1.419], [4.139, 6.818, 0.477], [6.236, 8.796, 9.889], [0.033, 5.347, 0.879], [2.124, 8.469, 4.33], [6.323, 0.287, 1.812], [4.884, 10.22, 3.974], [8.307, 6.87, 7.776], [3.063, 3.102, 7.675], [8.339, 4.16, 9.579], [1.369, 8.408, 1.011], [10.369, 0.398, 10.199], [9.151, 0.08, 2.331], [2.234, 3.301, 4.371], [5.818, 1.091, 6.383], [2.415, 1.049, 10.138], [9.982, 4.817, 4.155]], "Mg": [[4.186, 5.935, 3.906], [6.75, 6.167, 10.131], [1.651, 0.134, 2.762], [7.53, 9.626, 4.16], [0.779, 3.592, 9.375], [9.494, 7.237, 2.609], [7.591, 0.922, 9.939], [7.837, 5.114, 1.993], [4.409, 0.341, 8.464], [7.506, 2.63, 4.181], [7.053, 7.999, 1.868]], "Na": [[0.147, 2.581, 1.695], [9.195, 8.392, 10.459], [5.794, 3.097, 8.897], [1.519, 6.326, 6.279], [7.729, 9.715, 7.316], [0.797, 6.574, 9.029]], "O": [[2.852, 6.99, 4.674], [6.779, 3.637, 2.697], [8.105, 2.603, 8.885], [0.453, 9.625, 0.156], [4.858, 9.133, 8.926], [7.572, 6.663, 3.287], [2.616, 0.938, 1.228], [6.076, 10.432, 5.274], [6.327, 0.786, 8.042], [10.202, 6.536, 4.472], [2.618, 1.555, 3.927], [7.977, 7.059, 6.063], [1.616, 4.723, 0.345], [8.754, 9.047, 2.502], [4.533, 5.704, 9.821], [3.451, 2.104, 9.097], [0.817, 1.747, 10.079], [4.884, 0.931, 2.812], [9.919, 4.566, 10.172], [9.341, 1.453, 6.003], [8.944, 9.411, 5.463], [5.754, 5.581, 5.136], [2.808, 7.923, 0.042], [0.632, 8.821, 5.232], [9.278, 0.916, 0.804], [7.662, 0.763, 3.047], [10.023, 7.272, 7.467], [2.226, 2.7, 6.185], [10.495, 0.417, 3.439], [4.285, 3.272, 1.262], [2.148, 4.533, 8.288], [5.936, 9.333, 2.862], [6.149, 2.652, 5.661], [2.616, 10.28, 9.13], [8.406, 4.397, 4.767], [4.448, 4.252, 7.359], [4.065, 1.019, 6.642], [6.28, 1.599, 0.576], [3.792, 5.935, 1.929], [8.206, 6.659, 0.808], [3.76, 4.105, 4.565], [3.261, 9.894, 4.655], [2.163, 3.452, 2.584], [1.809, 8.889, 2.619], [2.862, 7.192, 8.09], [10.58, 2.877, 7.733], [5.687, 7.604, 0.441], [6.997, 4.266, 0.127], [9.292, 0.281, 8.797], [1.016, 0.644, 5.964], [0.255, 7.058, 1.096], [0.468, 3.611, 4.758], [7.454, 8.002, 8.886], [6.967, 9.903, 0.353], [9.892, 4.776, 2.354], [7.753, 5.413, 8.533]]}}, "structure_relaxed_by_dft": {"cubic_cell_side_angstrom": 10.661, "positions_angstrom": {"Al": [[3.519, 2.004, 2.328], [7.422, 5.911, 4.855], [0.358, 2.363, 6.121], [2.709, 0.787, 5.555], [3.178, 8.614, 9.064], [6.059, 3.187, 1.213], [10.331, 10.467, 5.179], [9.177, 1.761, 7.78], [5.11, 4.072, 5.682], [9.78, 7.801, 5.719], [3.579, 5.584, 8.366], [2.967, 4.46, 1.409], [4.134, 6.814, 0.477], [6.23, 8.789, 9.885], [0.03, 5.345, 0.878], [2.125, 8.47, 4.326], [6.322, 0.291, 1.81], [4.881, 10.212, 3.975], [8.312, 6.869, 7.774], [3.063, 3.092, 7.665], [8.326, 4.152, 9.572], [1.37, 8.404, 1.014], [10.361, 0.396, 10.184], [9.148, 0.085, 2.325], [2.234, 3.296, 4.366], [5.818, 1.093, 6.383], [2.415, 1.049, 10.128], [9.981, 4.813, 4.154]], "Mg": [[4.19, 5.933, 3.908], [6.755, 6.17, 10.122], [1.646, 0.142, 2.751], [7.526, 9.612, 4.149], [0.773, 3.588, 9.359], [9.483, 7.232, 2.607], [7.582, 0.916, 9.926], [7.833, 5.114, 1.992], [4.404, 0.331, 8.453], [7.51, 2.628, 4.182], [7.048, 7.993, 1.865]], "Na": [[0.147, 2.589, 1.671], [9.181, 8.395, 10.469], [5.758, 3.078, 8.937], [1.526, 6.361, 6.291], [7.672, 9.685, 7.279], [0.814, 6.563, 9.033]], "O": [[2.85, 6.988, 4.663], [6.787, 3.632, 2.696], [8.084, 2.597, 8.881], [0.448, 9.622, 0.169], [4.852, 9.122, 8.924], [7.565, 6.662, 3.289], [2.621, 0.94, 1.221], [6.079, 10.423, 5.276], [6.321, 0.777, 8.044], [10.197, 6.535, 4.468], [2.614, 1.549, 3.922], [7.978, 7.064, 6.059], [1.612, 4.729, 0.341], [8.747, 9.043, 2.494], [4.53, 5.694, 9.818], [3.458, 2.095, 9.088], [0.819, 1.746, 10.069], [4.884, 0.93, 2.811], [9.906, 4.545, 10.177], [9.327, 1.448, 5.992], [8.938, 9.404, 5.452], [5.753, 5.581, 5.142], [2.806, 7.922, 0.041], [0.638, 8.817, 5.231], [9.273, 0.922, 0.798], [7.659, 0.762, 3.041], [10.029, 7.267, 7.462], [2.22, 2.698, 6.178], [10.487, 0.418, 3.436], [4.288, 3.272, 1.262], [2.148, 4.521, 8.285], [5.931, 9.324, 2.86], [6.15, 2.648, 5.652], [2.61, 10.273, 9.117], [8.404, 4.399, 4.768], [4.449, 4.242, 7.354], [4.063, 1.031, 6.636], [6.274, 1.599, 0.568], [3.791, 5.928, 1.929], [8.199, 6.657, 0.812], [3.763, 4.1, 4.559], [3.262, 9.887, 4.664], [2.166, 3.448, 2.577], [1.813, 8.89, 2.619], [2.865, 7.179, 8.081], [10.559, 2.87, 7.728], [5.684, 7.598, 0.444], [6.986, 4.268, 0.126], [9.272, 0.277, 8.79], [1.011, 0.643, 5.965], [0.253, 7.057, 1.098], [0.466, 3.602, 4.747], [7.45, 7.999, 8.884], [6.963, 9.895, 0.356], [9.884, 4.778, 2.356], [7.756, 5.413, 8.529]]}}, "run_times": ["melt and quench on the learned potential PET-MAD-S 1.6 (with VASP's single points, to correct its pressure), 6 runs (98 to 101 atoms): 5,617 to 5,772 s each on 4 vCPUs (AMD EPYC).", "r²SCAN+rVV10 relaxation in VASP, 6 runs (98 to 101 atoms): 350 to 676 s each on 16 vCPUs (AMD EPYC, Intel Xeon).", "r²SCAN response to a field in VASP, 4 runs (98 to 99 atoms): 545 to 1,144 s each on 16 vCPUs (AMD EPYC, Intel Xeon).", "r²SCAN+rVV10 force constants in VASP, 4 runs (98 to 99 atoms): 942 to 1,065 s each on 16 vCPUs (AMD EPYC).", "r²SCAN+rVV10 elastic constants in VASP, 6 runs (98 to 101 atoms): 1,039 to 1,966 s each on 16 vCPUs (AMD EPYC, Intel Xeon).", "HSE06 levels in VASP, 4 runs (98 to 99 atoms): 106 to 150 s each on 16 vCPUs (AMD EPYC, Intel Xeon).", "r²SCAN optical spectrum in VASP, 4 runs (98 to 99 atoms): 260 to 579 s each on 16 vCPUs (AMD EPYC)."]}